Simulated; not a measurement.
{"material": "amorphous SiO₂/largely crystalline HfO₂ with an oxide layer of 75% Ge and 25% Dy", "family": "dipole layers between amorphous silica and largely crystalline hafnia", "design": {"dopant": "Dy", "codopant": "Ge", "share": 75}, "added_cations_1e14_per_cm2": {"Dy": 1.81, "Ge": 5.44}, "method": "Learned potentials made this structure. NEP89 quenched the two films, and PET-MAD relaxed them, and then, with every mass set to 25 u, melted the middle of the stack at 5000 K, held it at 3200 K for 4.5 ps, cooled it to 1400 K in 9 ps and then to 100 K, and relaxed it. r²SCAN in our DFT code at 500 eV (PAW, Γ point, dipole correction) then relaxed it for up to 12 steps, towards 0.12 eV/Å. Atoms tagged 0 stayed where the potentials put them, and those tagged 2 moved as one body. The undoped stacks' and crystalline oxides' values were calculated beforehand in our DFT code, with the same PAW files. A threshold shift is the vacuum step of a blank, which is the same stack with a layer of HfO₂, less this stack's. The learned potential is poor for open 4f shells, so it melted Y in place of Dy, and only the DFT relaxation tells the two apart. There Dy is trivalent, with its 4f electrons held in the core, so their levels are left out of the gap.", "check_against_measurements": "This method missed its check: for six elements, differences between mean shifts were 0.32 V off, where 0.25 was allowed and predicting no change gives 0.44. That supports a large change's direction, and not its size. The other quantities are unchecked. Measured with Dy alone, in other stacks: about −0.25 V from a 1 nm cap, of which an unknown share reached the interface (Van Elshocht et al., Journal of Vacuum Science and Technology B 27, 209, 2009). No measured shift was compared for Ge.", "limits": "There is no silicon channel, gate metal or fixed charge, and the layer was put at the interface by hand. The potentials have no explicit long-range electrostatics. PET-MAD's energies favour large dipoles more than r²SCAN's do, so it probably exaggerates differences between layers. The slab's free faces can set its gap. The melt's height is fixed by an assumed volume for each oxide, which the added thickness mostly repeats.", "note": "This is one small glass. Its step scatters from glass to glass by 0.6 to 1.2 V, depending on the layer, so only the mean of many is a prediction. A state's shares are as our DFT code divides it among the atoms, and another division would give other shares.", "caution": "Some of these results are doubtful; see the notes after them.", "zero_of_the_shifts": "The blank only adds HfO₂ to HfO₂, which should shift nothing, yet its vacuum step lies 0.26 ± 0.05 V from that of the stack with no layer, for an unknown cause. So the zero of these shifts is unsure by about that much, and those from the blank were mostly more negative than the measured ones. This layer's mean shift is negative from the blank and positive from the stack with no layer, so the calculation doesn't show which way it moves a threshold.", "threshold_shift_of_all_cells_V": {"mean": -0.14, "standard_error": 0.072, "cells": 127, "mean_from_the_stack_with_no_layer": 0.128}, "r2SCAN": {"vacuum_step_hafnia_less_silica_eV": -2.735, "slab_gap_eV": 3.326, "highest_filled_state_shares": {"Si": 0.03, "O": 0.94, "Hf": 0.0, "Ge": 0.01, "Dy": 0.02}, "lowest_empty_state_shares": {"Si": 0.0, "O": 0.46, "Hf": 0.39, "Ge": 0.15, "Dy": 0.0}, "threshold_shift_V": 1.256, "largest_force_left_eV_per_angstrom": 0.098, "dopants": {"Dy": {"effective_coordination_number": 3.88, "oxygen_bond_angstrom": 2.156, "share_of_its_oxygens_on_Si": 0.67, "share_of_its_oxygens_on_Hf": 0.33}, "Ge": {"effective_coordination_number": 4.06, "oxygen_bond_angstrom": 1.767, "share_of_its_oxygens_on_Si": 0.17, "share_of_its_oxygens_on_Hf": 0.65}}, "Si_O_Si_bridges": 41, "oxygens_on_one_Si": 14, "O_O_bonds": 0}, "structure_from_the_learned_potentials": {"cell_angstrom": [10.5, 10.5, 29.0], "elements": "Si O Si O O O O O O Si O O Si O O O Si O O O Si O O O Si O O O O O Si O Si Si Si Si Si Si O O O O O Si Si O O O Si O O Si O Si Si O O Si O Si O O O O Si O O O O O Si O O Hf O O O O O O O O Hf Hf O Hf O O Hf O O O O O O O O O Hf Hf Hf Hf Hf Hf Hf O Hf O O O O O Hf Hf Hf Hf O O O Hf O O O Hf O O O Hf O O O O O Hf Hf O O O O Hf O Hf O O O Ge O Ge Dy O Ge O O Ge O O O O Ge O O Ge O O O Dy O", "tags": "00101001100001000111111100000101000011100011011011010110011001000110111021122122111211212121211222121211122111121121221122221122221212211212122111111111111111111111111", "positions_angstrom": [[4.132, 8.754, 5.82], [2.688, 8.373, 5.119], [1.075, 0.107, 11.193], [7.721, 10.191, 6.182], [9.005, 8.166, 12.222], [3.812, 10.216, 6.428], [1.936, 1.716, 5.939], [4.803, 1.958, 10.079], [4.976, 5.236, 12.462], [5.612, 3.394, 6.532], [0.353, 2.418, 8.029], [10.269, 0.332, 6.535], [8.254, 7.881, 8.356], [9.083, 2.751, 10.195], [8.756, 3.938, 7.791], [3.432, 5.638, 8.239], [9.342, 2.672, 8.622], [2.158, 1.257, 10.699], [2.095, 4.995, 11.881], [4.021, 4.326, 10.239], [3.367, 8.868, 10.745], [4.094, 10.11, 10.006], [9.434, 2.951, 14.908], [1.359, 6.416, 9.854], [0.407, 1.832, 6.49], [3.043, 1.366, 8.208], [9.001, 9.326, 8.339], [4.945, 4.82, 6.109], [0.233, 7.231, 5.44], [1.22, 7.231, 12.562], [9.237, 6.753, 5.879], [3.633, 7.66, 9.716], [8.638, 3.799, 6.164], [2.546, 6.866, 8.864], [3.883, 5.871, 6.684], [1.753, 7.31, 5.966], [1.003, 6.147, 11.424], [7.889, 3.058, 14.469], [6.508, 3.973, 10.645], [9.83, 2.774, 5.663], [2.514, 5.866, 5.788], [5.71, 3.415, 8.137], [3.593, 3.045, 12.537], [3.599, 4.448, 11.794], [7.04, 8.724, 5.962], [7.318, 1.539, 14.3], [4.325, 2.974, 15.257], [8.46, 1.379, 8.144], [5.281, 3.442, 9.701], [10.075, 0.376, 10.604], [4.424, 7.41, 6.708], [8.638, 6.914, 11.333], [5.634, 8.903, 5.158], [9.596, 6.56, 16.792], [9.037, 1.491, 11.244], [9.16, 6.843, 7.502], [8.917, 5.226, 5.451], [3.492, 1.073, 9.748], [8.093, 7.308, 9.842], [3.354, 1.25, 6.64], [6.888, 8.104, 7.484], [9.871, 5.822, 11.322], [7.098, 3.296, 5.867], [4.581, 2.198, 6.128], [8.854, 0.055, 7.294], [4.511, 7.086, 15.189], [7.532, 0.943, 11.613], [1.863, 7.658, 7.586], [7.242, 6.244, 12.019], [3.981, 8.494, 12.157], [6.551, 4.757, 12.062], [8.114, 7.74, 5.216], [9.185, 1.533, 23.827], [9.328, 9.453, 16.73], [9.961, 7.782, 17.934], [6.376, 1.53, 23.877], [9.186, 5.035, 23.825], [1.555, 6.946, 19.127], [1.446, 3.282, 22.066], [3.942, 8.531, 23.828], [3.834, 8.118, 17.981], [7.838, 3.1, 18.434], [3.862, 6.66, 19.551], [10.48, 10.28, 23.454], [0.229, 3.121, 18.201], [6.844, 5.02, 18.595], [3.936, 1.538, 23.823], [7.969, 4.922, 20.232], [7.814, 1.532, 22.354], [2.942, 0.044, 18.23], [3.977, 6.781, 21.868], [6.674, 9.337, 13.455], [9.192, 8.533, 23.828], [2.804, 1.553, 20.238], [2.72, 3.136, 18.171], [3.933, 5.035, 23.829], [6.375, 5.031, 23.879], [3.971, 3.288, 21.868], [1.448, 4.857, 18.288], [5.23, 6.782, 23.454], [0.159, 1.482, 14.164], [2.565, 5.033, 22.352], [9.366, 3.31, 19.734], [1.776, 8.803, 18.205], [10.09, 7.128, 19.937], [6.696, 3.282, 22.065], [10.483, 6.782, 23.45], [2.103, 1.708, 14.497], [9.492, 7.624, 15.55], [8.186, 1.435, 20.348], [5.191, 5.022, 19.916], [9.222, 3.281, 21.871], [4.112, 3.352, 19.65], [1.506, 1.537, 18.535], [7.813, 5.032, 22.354], [4.145, 10.4, 19.799], [9.225, 10.28, 21.87], [1.127, 5.032, 23.875], [8.172, 8.289, 20.058], [6.955, 1.239, 18.642], [1.126, 1.531, 23.881], [6.382, 8.533, 23.88], [6.7, 10.281, 22.062], [5.226, 3.282, 23.452], [7.459, 8.763, 17.085], [3.281, 5.726, 17.584], [6.701, 6.783, 22.067], [5.233, 10.28, 23.452], [1.45, 10.282, 22.066], [3.976, 10.279, 21.871], [3.121, 8.618, 20.236], [9.226, 6.783, 21.868], [5.986, 6.98, 18.855], [2.569, 8.533, 22.354], [2.562, 1.532, 22.355], [5.328, 1.681, 19.759], [5.357, 3.735, 17.839], [1.452, 6.784, 22.06], [6.013, 9.823, 19.2], [10.476, 3.281, 23.454], [0.554, 10.383, 17.546], [7.818, 8.532, 22.355], [1.133, 8.53, 23.877], [2.71, 4.932, 20.154], [0.259, 9.117, 19.971], [6.964, 8.413, 18.702], [8.249, 5.919, 17.429], [9.582, 0.013, 20.05], [10.492, 8.509, 13.637], [7.386, 3.904, 13.142], [5.658, 2.862, 16.328], [0.337, 5.553, 16.777], [0.869, 10.454, 12.809], [3.447, 7.168, 16.496], [4.82, 0.802, 13.315], [9.778, 2.073, 12.534], [8.675, 0.006, 18.474], [9.81, 10.357, 15.032], [6.585, 0.499, 13.091], [1.757, 9.225, 10.687], [10.434, 5.126, 19.722], [3.715, 2.022, 13.918], [0.14, 1.432, 20.046], [7.022, 3.742, 15.685], [1.901, 8.036, 16.324], [5.438, 7.621, 13.313], [6.103, 1.269, 16.867]]}, "structure_after_r2SCAN": {"cell_angstrom": [10.5, 10.5, 29.0], "elements": "Si O Si O O O O O O Si O O Si O O O Si O O O Si O O O Si O O O O O Si O Si Si Si Si Si Si O O O O O Si Si O O O Si O O Si O Si Si O O Si O Si O O O O Si O O O O O Si O O Hf O O O O O O O O Hf Hf O Hf O O Hf O O O O O O O O O Hf Hf Hf Hf Hf Hf Hf O Hf O O O O O Hf Hf Hf Hf O O O Hf O O O Hf O O O Hf O O O O O Hf Hf O O O O Hf O Hf O O O Ge O Ge Dy O Ge O O Ge O O O O Ge O O Ge O O O Dy O", "tags": "00101001100001000111111100000101000011100011011011010110011001000110111021122122111211212121211222121211122111121121221122221122221212211212122111111111111111111111111", "positions_angstrom": [[4.132, 8.754, 5.82], [2.688, 8.373, 5.119], [1.228, 0.235, 11.213], [7.721, 10.191, 6.182], [9.058, 8.248, 12.212], [3.812, 10.216, 6.428], [1.936, 1.716, 5.939], [4.884, 1.999, 10.09], [5.098, 5.301, 12.473], [5.612, 3.394, 6.532], [0.353, 2.418, 8.029], [10.269, 0.332, 6.535], [8.254, 7.881, 8.356], [9.138, 2.798, 10.194], [8.756, 3.938, 7.791], [3.432, 5.638, 8.239], [9.342, 2.672, 8.622], [2.287, 1.366, 10.699], [2.215, 5.121, 11.959], [4.075, 4.363, 10.282], [3.471, 8.914, 10.728], [4.168, 10.144, 9.947], [9.724, 3.231, 14.836], [1.383, 6.446, 9.895], [0.407, 1.832, 6.49], [3.043, 1.366, 8.208], [9.001, 9.326, 8.339], [4.945, 4.82, 6.109], [0.233, 7.231, 5.44], [1.266, 7.35, 12.589], [9.237, 6.753, 5.879], [3.631, 7.678, 9.714], [8.638, 3.799, 6.164], [2.546, 6.866, 8.864], [3.883, 5.871, 6.684], [1.753, 7.31, 5.966], [1.082, 6.222, 11.482], [8.165, 3.275, 14.426], [6.574, 4.056, 10.618], [9.83, 2.774, 5.663], [2.514, 5.866, 5.788], [5.71, 3.415, 8.137], [3.685, 3.157, 12.644], [3.704, 4.535, 11.845], [7.04, 8.724, 5.962], [7.593, 1.746, 14.408], [4.636, 3.215, 15.383], [8.46, 1.379, 8.144], [5.331, 3.492, 9.706], [10.204, 0.451, 10.67], [4.424, 7.41, 6.708], [8.732, 6.969, 11.337], [5.634, 8.903, 5.158], [10.147, 6.909, 16.856], [9.191, 1.599, 11.294], [9.16, 6.843, 7.502], [8.917, 5.226, 5.451], [3.584, 1.12, 9.72], [8.163, 7.311, 9.852], [3.354, 1.25, 6.64], [6.888, 8.104, 7.484], [9.95, 5.874, 11.41], [7.098, 3.296, 5.867], [4.581, 2.198, 6.128], [8.854, 0.055, 7.294], [4.962, 7.309, 15.197], [7.71, 1.061, 11.735], [1.863, 7.658, 7.586], [7.336, 6.322, 12.026], [4.166, 8.574, 12.116], [6.65, 4.831, 12.037], [8.114, 7.74, 5.216], [9.806, 1.949, 23.894], [9.877, 9.8, 16.809], [10.499, 8.114, 18.011], [6.996, 1.947, 23.944], [9.806, 5.451, 23.891], [2.137, 7.352, 19.209], [2.066, 3.698, 22.132], [4.562, 8.948, 23.895], [4.426, 8.496, 18.015], [8.398, 3.496, 18.496], [4.465, 7.065, 19.604], [11.101, 10.696, 23.52], [0.784, 3.513, 18.269], [7.4, 5.391, 18.654], [4.557, 1.954, 23.89], [8.564, 5.336, 20.283], [8.434, 1.949, 22.421], [3.517, 0.443, 18.3], [4.598, 7.197, 21.935], [6.885, 9.521, 13.591], [9.812, 8.95, 23.894], [3.385, 1.958, 20.301], [3.277, 3.522, 18.242], [4.554, 5.452, 23.895], [6.996, 5.447, 23.945], [4.591, 3.705, 21.935], [2.029, 5.247, 18.355], [5.851, 7.198, 23.52], [0.448, 1.736, 14.152], [3.185, 5.449, 22.419], [9.94, 3.711, 19.787], [2.367, 9.198, 18.257], [10.693, 7.511, 20.0], [7.317, 3.698, 22.131], [11.103, 7.198, 23.516], [2.371, 1.899, 14.688], [10.015, 7.963, 15.62], [8.773, 1.853, 20.411], [5.783, 5.408, 19.99], [9.843, 3.697, 21.937], [4.686, 3.753, 19.706], [2.068, 1.921, 18.574], [8.433, 5.449, 22.42], [4.724, 10.818, 19.866], [9.846, 10.697, 21.936], [1.747, 5.449, 23.942], [8.758, 8.71, 20.15], [7.517, 1.641, 18.695], [1.746, 1.947, 23.948], [7.003, 8.95, 23.946], [7.32, 10.697, 22.128], [5.846, 3.699, 23.518], [8.012, 9.152, 17.19], [3.855, 6.11, 17.684], [7.322, 7.2, 22.134], [5.854, 10.697, 23.519], [2.07, 10.699, 22.132], [4.596, 10.695, 21.937], [3.734, 9.024, 20.297], [9.846, 7.2, 21.934], [6.572, 7.377, 18.962], [3.189, 8.95, 22.42], [3.182, 1.949, 22.421], [5.913, 2.089, 19.839], [5.878, 4.131, 17.887], [2.072, 7.2, 22.126], [6.592, 10.229, 19.311], [11.097, 3.697, 23.521], [1.11, 10.75, 17.596], [8.438, 8.949, 22.422], [1.753, 8.947, 23.943], [3.303, 5.337, 20.226], [0.839, 9.511, 20.03], [7.535, 8.819, 18.811], [8.794, 6.265, 17.468], [10.164, 0.401, 20.103], [10.581, 8.743, 13.556], [7.551, 3.983, 13.068], [6.045, 3.204, 16.377], [0.907, 5.924, 16.853], [1.086, 10.656, 12.844], [3.987, 7.522, 16.552], [5.071, 1.027, 13.471], [9.99, 2.234, 12.523], [9.244, 0.407, 18.539], [10.116, 10.673, 15.075], [6.812, 0.686, 13.242], [1.868, 9.317, 10.764], [11.036, 5.51, 19.808], [3.967, 2.237, 14.074], [0.728, 1.816, 20.103], [7.36, 4.065, 15.626], [2.452, 8.399, 16.423], [5.715, 7.798, 13.244], [6.556, 1.656, 16.994]]}, "notes_on_the_results": {"known_limit": "Where our DFT code holds a lanthanide's 4f shell in the core, it uses pslibrary's PAW files with an added f projector. That projector was set by agreement with VASP, so a repeat in VASP isn't wholly independent. "}, "run_times": ["melt and quench of 2 cells with the learned potential PET-MAD, 64 runs (167 atoms): 2,056 to 4,812 s each on 4 vCPUs (AMD EPYC, Intel Xeon).", "r²SCAN relaxation in our DFT code, 127 runs (167 atoms): 103 to 2,742 s each on 16 vCPUs (AMD EPYC, Intel Xeon).", "HSE06 single point in our DFT code, 4 runs (167 atoms): 572 to 2,752 s each on 16 vCPUs (AMD EPYC, Intel Xeon)."]}